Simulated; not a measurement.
{"formula": "TaMn4Zn", "space_group": "F-43m", "property": "magnetic ordering temperature, exchange couplings and magnons", "method": {"name": "r²SCAN linear response, with a classical Monte Carlo", "program": "The DFT code and UppASD 6.0.2"}, "notes": ["The spins are turned slightly, with all the electrons free to relax, and the energy is mapped on E = −Σ J e·e over pairs of unit vectors, so a positive J favours parallel spins.", "The Curie–Weiss temperature is much rougher than an ordering temperature, and can have the wrong sign where couplings compete.", "A coupling's neighbours are the number of such pairs that an atom of its first site has, on average.", "The values leave out spin–orbit coupling.", "The remaining notes are on the crystal's structure and ground state.", "r²SCAN can give a metal moments that are too large, or that the real one lacks, and can choose the wrong order."], "caution": "Some of these results are doubtful; see the notes after them.", "structure": {"cell": {"a": 6.84}, "sites": [["Ta", "4a", 0, 0, 0], ["Mn", "16e", 0.6236, 0.6236, 0.6236], ["Zn", "4c", 0.25, 0.25, 0.25]], "relaxed_in": "r²SCAN", "starting_structure": "a calculated one from the Alexandria database"}, "values": {"neel_temperature_K": 137, "mean_field_temperature_K": 562, "curie_weiss_temperature_K": -1150, "model_keeps_the_order": true, "magnon_bandwidth_meV": 272, "fastest_magnon_speed_km_per_s": 62, "slowest_magnon_speed_km_per_s": 45, "mean_spins_with_what_they_induce_μB": {"Mn": 2.12}, "chief_couplings": [{"pair": "Mn–Mn", "distance_Å": 2.39, "neighbours": 3, "spins": "67% opposed", "J_meV": -108.1}, {"pair": "Mn–Mn", "distance_Å": 2.44, "neighbours": 1, "spins": "parallel", "J_meV": -37.5}, {"pair": "Mn–Mn", "distance_Å": 2.44, "neighbours": 2, "spins": "parallel", "J_meV": 14.6}, {"pair": "Mn–Mn", "distance_Å": 4.19, "neighbours": 4, "spins": "opposed", "J_meV": -9.7}, {"pair": "Mn–Mn", "distance_Å": 4.19, "neighbours": 4, "spins": "parallel", "J_meV": -3.5}, {"pair": "Mn–Mn", "distance_Å": 4.19, "neighbours": 4, "spins": "opposed", "J_meV": 1.9}, {"pair": "Mn–Mn", "distance_Å": 4.84, "neighbours": 2, "spins": "parallel", "J_meV": 17.6}, {"pair": "Mn–Mn", "distance_Å": 4.84, "neighbours": 10, "spins": "80% opposed", "J_meV": -4.4}, {"pair": "Mn–Mn", "distance_Å": 5.4, "neighbours": 2, "spins": "parallel", "J_meV": 6.5}, {"pair": "Mn–Mn", "distance_Å": 5.4, "neighbours": 4, "spins": "parallel", "J_meV": 3.4}, {"pair": "Mn–Mn", "distance_Å": 5.42, "neighbours": 2, "spins": "parallel", "J_meV": 4.7}, {"pair": "Mn–Mn", "distance_Å": 5.42, "neighbours": 2, "spins": "opposed", "J_meV": 1.8}, {"pair": "Mn–Mn", "distance_Å": 5.42, "neighbours": 2, "spins": "opposed", "J_meV": -1.7}]}, "ground_state": {"method": "r²SCAN", "program": "dft", "energy_above_hull_meV_per_atom": 152, "magnetic_order": "antiferromagnetic"}, "notes_on_the_results": {"notes": ["In this calculation it is a metal.", "All of one atom's couplings add up to: Mn +215 meV. In such a sum each counts as positive where it favours this order. The model fades them out between 12 and 24 Å, and each sum is of the faded ones, though the chief couplings are given whole. Pairs that the crystal's symmetry relates have different couplings in this order, which no Heisenberg model on a rigid lattice would give. One cause may be that the order strains the cell, so that the pairs' lengths differ from those listed by up to 0.09 Å. The couplings are therefore averaged for all but the magnons, and then add up to: Mn +145 meV. In the model, parallel spins lie 221 meV per spin above this order, with the structure held.", "In the model this order is stable against every small turn, so no spiral, canting or other order lies lower.", "Couplings that oppose this order cancel 60% of those that favour it. The Monte Carlo's figure is sensitive to errors in that share.", "The magnons are from linear spin-wave theory without anisotropy. The higher magnons would be broadened by the electrons' spin flips.", "The response is on a k-mesh of 500 points, with a smearing of 0.1 eV.", "A metal's distant couplings converge slowly. In our test on 142 metals of up to 16 atoms, by the force theorem, a k-mesh 1.5 times as fine, with the couplings faded out by 36 Å, changed the mean-field temperature by a median 1%. It changed those stiffnesses and magnon speeds that we would give as values by a median 3%, and one in ten by over 14%, and it reversed the order's stability against small turns in 9 of the metals.", "The remaining notes are on the crystal's structure and ground state.", "In its magnetic order, a distortion strains the crystal by up to 0.7% and shifts atoms by up to 0.03 Å, which is averaged out in the structure that is given."]}, "run_times": {"this_property": ["r²SCAN single point (12 atoms, 96 k-points, spin-polarised, light settings): 14 s on 4 vCPUs (Intel Xeon).", "r²SCAN single point with exchange couplings (12 atoms, 500 k-points, spin-polarised): 23 min on 16 vCPUs (Intel Xeon).", "UppASD, classical Heisenberg Monte Carlo temperature scan with the model's ground state and spin waves (8 spins and 11,504 couplings per cell, supercells of some thousands of spins): 9.7 min on 4 vCPUs (AMD EPYC).", "Together these used 6.7 vCPU-hours."]}}